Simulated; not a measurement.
{"formula": "PtSe2", "space_group": "P-3m1", "property": "surface energy and work function", "of": {"face": "(0 0 0 1)", "termination": "Se, with Pt at 1.30 Å beneath it as cut"}, "method": {"name": "r²SCAN+rVV10 on a slab", "program": "dft", "known_error": "In our r²SCAN tests, work functions were 0.2 eV too low on average and up to 0.7 (37 faces of 16 crystals), and five elements' mean surface energies within 21% of measurement; compounds' are untested."}, "notes": ["The surface stress is rough: in our test on one face of a metal, it went from 0.8 to 1.9 N/m with the mesh and the thickness.", "Layers, chains or molecules can stay where the learned potential left them, with forces under the limit, so the outer atoms' moves are unsure.", "The cut breaks no bond between nearest neighbours.", "The slab is bare and stoichiometric. A learned potential (PET-OMat) chose its cut and starting positions, from which r²SCAN+rVV10 relaxed it. A reconstruction may have been missed, and no other thickness was tried.", "The values leave out spin–orbit coupling."], "caution": "Some of these results are doubtful; see the notes after them.", "values": {"surface_energy_J_per_m2": 0.2, "cleavage_energy_meV_per_A2": 25.1, "work_function_eV": null, "tensile_surface_stress_averaged_over_directions_N_per_m": 0.8, "outer_atoms_move_out_from_slab_middle_A": {"Se": 0.04}}, "structure": {"cell": {"a": 3.729, "c": 5.27}, "sites": [["Pt", "1a", 0, 0, 0], ["Se", "2d", "1/3", "2/3", 0.2465]], "relaxed_in": "r²SCAN+rVV10", "starting_structure": "a calculated one from the Open Quantum Materials Database", "slab": {"atoms": 9, "thickness_A": 15.8, "surface_cell": {"a": 3.73, "b": 3.73, "gamma": 120.0}}}, "ground_state": {"method": "r²SCAN+rVV10", "program": "dft", "energy_above_hull_meV_per_atom": 0, "magnetic_order": "none"}, "notes_on_the_results": {"notes": ["The crystal has next to no gap, but the slab has one of 0.36 eV, and its Fermi level is taken at the middle of that. So its levels are unreliable, and aren't given as values.", "The remaining notes are on the crystal's structure and ground state.", "The crystal's relaxation moved far from the starting structure.", "The crystal's relaxation began in space group C2/m with 3 atoms in the primitive cell, and ended within 0.03 Å of the higher symmetry of space group P-3m1."]}, "run_times": {"this_property": ["The learned potential PET-OMat, first guess at the structure, which DFT may not use (3 atoms): 9 s on 4 vCPUs (AMD EPYC).", "The learned potential PET-OMat, screening and relaxations of candidate slabs (at most 112 atoms, 12 faces): 35 s on 16 vCPUs (Intel Xeon).", "r²SCAN+rVV10 relaxation in a fixed cell (9 atoms, 100 k-points, cell with vacuum, 4 steps): 10 s on 16 vCPUs (AMD EPYC).", "r²SCAN+rVV10 single point, 2 runs: 13 s (9 atoms, 225 k-points, cell with vacuum) and 16 s (3 atoms, 2,925 k-points) on 16 vCPUs (AMD EPYC).", "r²SCAN+rVV10 single point with band energies (9 atoms, 225 k-points, bands at 34 k-points, cell with vacuum): 13 s on 16 vCPUs (AMD EPYC).", "Together these used 24 vCPU-minutes."]}}